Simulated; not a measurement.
{"formula": "BaBiO(BO3)", "space_group": "Pnma", "property": "band gap under pressure", "method": {"name": "r²SCAN, from cells of slightly less and more volume with the shape and atoms relaxed, at 0 K", "program": "dft", "known_error": "In our tests of r²SCAN on nine mostly stiff crystals without moments, the gap's dE/d ln V was on average 1.0 eV from the measured one and its dE/dP 7 meV per GPa, though a soft crystal's error per GPa can be many times that."}, "notes": ["The slopes leave out spin–orbit coupling, which can change them.", "The remaining notes are on the crystal's structure and ground state.", "With spin–orbit coupling a gap in r²SCAN is usually too narrow, so it needn't be nearer the real one than the gap without."], "caution": "Some of these results are doubtful; see the notes after them.", "structure": {"cell": {"a": 8.648, "b": 5.15, "c": 9.715}, "sites": [["Ba", "4c", 0.0069, 0.25, 0.184], ["Bi", "4c", 0.1936, 0.25, 0.562], ["B", "4c", 0.2987, 0.25, 0.9429], ["O", "4c", 0.311, 0.25, 0.0853], ["O", "4c", 0.4241, 0.25, 0.5839], ["O", "8d", 0.2066, 0.5141, 0.3771]], "relaxed_in": "r²SCAN", "starting_structure": "a calculated one from the Materials Project"}, "values": {"gap_slope_with_pressure_meV_per_GPa": -13.4, "gap_slope_with_log_volume_eV": 0.68, "least_direct_gap_slope_with_log_volume_eV": 0.7, "hydrostatic_bulk_modulus_GPa": 50.6}, "ground_state": {"method": "r²SCAN", "program": "dft", "energy_above_hull_meV_per_atom": 0, "band_gap_eV": 4.16, "band_gap_with_spin_orbit_eV": 3.94, "magnetic_order": "none"}, "notes_on_the_results": {"notes": ["With 2% less and more volume (steps of 0.02 in ln V), and the shape and atoms relaxed, the pressure changes by +1.08 and −0.95 GPa, which is a bulk modulus of 50.6 GPa. Each 1% of volume changes a by 0.50%, b by 0.16% and c by 0.34%.", "The r²SCAN gap changes by −13 meV when squeezed and by +14 meV when stretched, so dE/d ln V is 0.68 eV and dE/dP is −13.4 meV per GPa.", "The least direct gap changes by −13 meV when squeezed and by +15 meV when stretched, so its dE/d ln V is 0.70 eV and its dE/dP is −13.9 meV per GPa.", "A slope of under 1 eV in the volume is within the method's error, so even its sign is unsure.", "The remaining notes are on the crystal's structure and ground state.", "Without spin–orbit coupling, a wide gap in r²SCAN of an oxide of Bi is typically within about 10% of the measured edge of absorption."]}, "run_times": {"this_property": ["r²SCAN relaxation in a fixed cell, 8 runs (28 atoms, 90 k-points): from 19 s (4 steps) to 44 s (7 steps) on 16 vCPUs (AMD EPYC), summing to 4.0 min.", "r²SCAN single point with band energies, 3 runs (28 atoms, 24 k-points, bands at 57 k-points): 18 to 20 s each on 16 vCPUs (AMD EPYC), summing to 57 s.", "Together these used 79 vCPU-minutes."]}}